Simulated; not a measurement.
{"fragment": "Ta(CH3C(CH2)CH3)Br4", "formula": "TaC4H8Br4", "face": "Al₃Ta(110)", "about": "Part of a network of reactions for the thermal atomic layer deposition of Al3Ta on itself. The slab was cut from the crystal at rev-vdW-DF2's lattice (a = 3.846, c = 8.550 Å), and is 8.1 Å thick, with its lowest 57% of atoms held and Al outermost. In rev-vdW-DF2 it had the lowest surface energy of 23 endings of 9 low-index faces that aren't polar, each in its smallest cell, at chemical potentials midway between those of the film's equilibria with its two neighbouring solids. In rev-vdW-DF2's tests of this slab with Cl, CO and an adatom, a finer k-mesh than the energies' moved an energy of adsorption by up to 0.01 eV (0.7%), a wider cell (where the site was the same) by 0.01 eV (0.6%), and more held layers by 0.04 eV (2.3%), where the percentages are of those energies' mean size.", "method": "Plane-wave PAW DFT. rev-vdW-DF2 made the structures and vibrations, from starts that learned potentials proposed, and r²SCAN+rVV10, optB88-vdW and RPBE are single points on those structures. optB88-vdW is close kin to rev-vdW-DF2, so their agreement shows little, and RPBE has no dispersion, so it binds large fragments too weakly. A star marks what is adsorbed. Each fragment is alone in its cell on a clean face, where a film that grows is crowded and rough. Energies are electronic, with no zero-point energy unless they say so. The slab is Al66Ta18, with its lowest 48 atoms held, in a cell of 1.40 nm² by 27.5 Å, with a dipole correction. Its k-mesh is 2×2 shifted for structures and 3×3 for energies, which are extrapolated from a Gaussian smearing of 0.2 eV. Each energy had a search for lower electronic states. rev-vdW-DF2's also tested for a magnet, and the other methods have spin only where it found one. Free molecules and solids were relaxed in rev-vdW-DF2 too, in cells and meshes of their own, and each method has one cutoff for them and the slab. Atoms count as bonded within 1.22 times the sum of their covalent radii plus 0.1 Å, and hollows of different stacking aren't told apart. Wavenumbers are with the slab held still, so by the reduced mass the stretch of a bond to one of its atoms is too low, by up to about half where that atom is much the lighter.", "search": "The learned potential PET-MAD relaxed 112 starts, which were made by docking it at random sites. It then tried 96 changes to the lowest. Another learned potential relaxed 144 more starts. DFT relaxed 5 of the proposed structures.", "known_errors": ["Against 9 binding energies of H, O and small molecules on Ru, Rh and Ir, derived from measurements, the mean absolute error was 0.33 eV (29% of the mean size) in rev-vdW-DF2, 0.49 (43%) in r²SCAN+rVV10, 0.33 (29%) in optB88-vdW and 0.29 (25%) in RPBE. In rev-vdW-DF2, all of them were too strong. RPBE's error is mostly that of NH₃ and two alkanes, which it binds too weakly or not at all. In rev-vdW-DF2, 7 differences between them of over 0.2 eV (0.61 on average) were 25% off, and 100% had the right sign. So rev-vdW-DF2 missed our pass mark (0.2 eV and 25%, with differences under 50% off and 85% right in sign). Trends between faces are barely tested. No measured case had a halogen, a precursor or a large ligand, or was on Mo or a compound.", "In all 26 whole reactions that were checked against tabulated enthalpies (of metal halides, carbonyls and RuO₄), all four methods put the way from the gaseous precursor to the film too far uphill, by a mean 1.6 to 1.9 eV a molecule (47% to 57% of the mean size). Their spread doesn't show this error, and how it's shared among the steps is unknown.", "A random 75 early fragments were searched again, about three times as hard and from another seed. In rev-vdW-DF2 that found a state over 0.1 eV lower (3% of a mean formation energy) in 6 of them, by at most 0.8 eV. The larger ones among them had had about 50 to 65 starts on PET-MAD, where later ones have 112."], "first_starts_that_became_something_else_on_PET-MAD": {"Ta(CH3C(CH2)CH3)Br3* + Br*": 36, "Ta(CH3C(CH2)CH3)Br2* + 2 Br*": 5, "TaBr4* + CH3C(CH2)CH3*": 2}, "formation_energy_eV": {"reaction": "Ta(solid) + 4 HBr(g) + 4 CH4(g) → Ta(CH3C(CH2)CH3)Br4* + 6 H2(g)", "rev-vdW-DF2": -2.02, "r²SCAN+rVV10": -2.08, "optB88-vdW": -2.4, "RPBE": 0.71, "range": "3.11 eV, 173% of their mean size (0.38 eV without RPBE)", "signs": "differ, but only by RPBE's"}, "in_rev-vdW-DF2": {"bonded": "Ta to 4 Al and 1 Ta; Br to 1 Al (×3); C to 1 Al (×2)", "bonds_to_the_slab_Å": {"Ta1–Al(s)": [2.81, 3.13, 3.16, 3.38], "Ta1–Ta(s)": [3.0], "Br2–Al(s)": [2.44], "Br3–Al(s)": [2.46], "Br4–Al(s)": [2.43], "C6–Al(s)": [2.1], "C9–Al(s)": [2.06]}, "own_bonds_Å": {"Ta1–Br2": 2.68, "Ta1–Br3": 2.67, "Ta1–Br4": 2.79, "Ta1–Br5": 2.72, "Ta1–C6": 2.4, "Ta1–H7": 2.22, "C6–C9": 1.56, "C9–C10": 1.53, "C9–C14": 1.53}, "bader_charge_e": -2.56, "bader_charges_e": {"Ta1": 1.34, "Br2": -0.67, "Br3": -0.67, "Br4": -0.7, "Br5": -0.56, "C6": -0.79, "C9": -0.52, "C10": 0.01, "C14": 0.01}, "work_function_eV": {"clean": 4.01, "with_it": 5.01}, "d_band_centre_of_the_bonded_atoms_when_clean_eV": 0.47, "moment_of_the_cell_μB": 0.81, "largest_move_of_a_slab_atom_Å": 0.21, "poses_and_their_eV_above_it_on_the_structures_mesh": [["Br to 1 Al (×4)", 0.0], ["Ta to 4 Al and 1 Ta; Br to 1 Al (×3); C to 1 Al (×2)", 0.0], ["Ta to 1 Al; Br to 1 Al (×2)", 0.25]], "structure_Å": "Ta1 0.00 0.00 1.82; Br2 1.78 1.88 2.51; Br3 -1.59 -2.06 2.41; Br4 1.99 -1.85 2.47; Br5 0.02 -0.10 4.54; C6 -1.57 1.78 2.15; H7 -1.24 1.31 3.11; H8 -1.14 2.80 2.28; C9 -3.12 1.88 2.15; C10 -3.53 3.17 2.86; H11 -3.20 3.16 3.91; H12 -4.62 3.31 2.86; H13 -3.08 4.06 2.38; C14 -3.78 0.69 2.84; H15 -3.66 -0.25 2.29; H16 -4.87 0.86 2.94; H17 -3.37 0.54 3.86; Ta(s) 0.32 -0.21 -1.15; Al(s) -1.08 1.96 0.11; Al(s) 1.72 -2.35 0.10; Al(s) 1.74 1.93 0.07; Al(s) -1.05 -2.39 0.04; Al(s) -3.80 1.95 0.20"}, "run_times": ["a search for a fragment's poses with the learned potential PET-MAD (101 atoms): 689 s on 16 vCPUs (AMD EPYC).", "relaxations with a learned potential, and not DFT (101 atoms): 26 s on one shared H100.", "rev-vdW-DF2 relaxation of a slab, 6 runs (84 to 101 atoms): 35 to 871 s each on 16 vCPUs (AMD EPYC, Intel Xeon).", "rev-vdW-DF2 single point on a slab, with a search for lower electronic states, 3 runs (84 to 101 atoms): 17 to 330 s each on 16 vCPUs (AMD EPYC).", "r²SCAN+rVV10 single point on a slab, with a search for lower electronic states (84 atoms): 101 s on 16 vCPUs (AMD EPYC).", "optB88-vdW single point on a slab, with a search for lower electronic states (84 atoms): 38 s on 16 vCPUs (AMD EPYC).", "RPBE single point on a slab, with a search for lower electronic states (84 atoms): 43 s on 16 vCPUs (AMD EPYC).", "rev-vdW-DF2 single point on a slab, with a search for lower electronic states (101 atoms): 438 s on 32 vCPUs (Intel Xeon).", "rev-vdW-DF2 force constants of an adsorbate by finite differences in the DFT code, 3 runs (101 atoms): 1,127 to 2,835 s each on 16 vCPUs (AMD EPYC, Intel Xeon).", "r²SCAN+rVV10 single point on a slab, with a search for lower electronic states (101 atoms): 177 s on 32 vCPUs (Intel Xeon).", "optB88-vdW single point on a slab, with a search for lower electronic states (101 atoms): 361 s on 32 vCPUs (Intel Xeon).", "RPBE single point on a slab, with a search for lower electronic states (101 atoms): 391 s on 32 vCPUs (Intel Xeon)."]}